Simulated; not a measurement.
{"formula": "InAs0.756Sb0.244", "space_group": "F-43m", "property": "random alloy", "of": {"alloy": "InAs1-xSbx", "x": 0.244}, "method": {"name": "r²SCAN+rVV10 on a special quasirandom cell of 90 atoms, at 0 K and without the entropy of mixing; the gap is HSE06's without spin–orbit coupling, self-consistent on one k-point, plus what a dense mesh adds in the end members, and with degenerate band edges averaged", "program": "The DFT code, and icet 4.0 for the arrangement", "known_error": "In our tests on 14 alloys of tetrahedral semiconductors, the gap (with spin–orbit coupling, where that was calculated) was on average 0.2 eV narrower than the measured one (mostly at low temperature); outside the nitrides the bowing was on average 0.1 eV off, and usually too small; and six alloys' interaction parameters lay on average 0.03 eV from those fitted to phase diagrams, usually above."}, "notes": ["The distances are means over each shared site's 4 nearest atoms.", "The formation energy is relative to fcc In, grey As and rhombohedral Sb.", "Our list of phases has no other structure of this formula, so none was compared."], "values": {"band_gap_eV": 0.3, "band_gap_with_spin_orbit_eV": 0.16, "gap_type": "direct", "valence_top_at": "Γ", "conduction_bottom_at": "Γ", "bowing_at_this_x_eV": 0.63, "end_members_gaps_in_this_structure_eV": {"InAs": 0.43, "InSb": 0.37}, "mixing_energy_meV_per_atom": 13.0, "interaction_parameter_eV_per_shared_site": 0.14, "formation_energy_eV_per_atom": -0.308, "density_g_per_cm3": 5.64, "volume_Å3_per_atom": 29.63, "volume_above_vegards_law_percent": -0.1, "mean_nearest_neighbour_distances_Å": {"In–As": 2.65, "In–Sb": 2.79}}, "structure": {"cell": {"a": 6.189}, "sites": [["In", "4a", 0, 0, 0], [{"As": 0.756, "Sb": 0.244}, "4c", 0.25, 0.25, 0.25]], "relaxed_in": "r²SCAN+rVV10", "starting_structure": "one between the relaxed InAs and InSb, both begun in the structure of InAs, which is a measured one from the Crystallography Open Database"}, "ground_state": {"method": "r²SCAN+rVV10", "program": "dft", "energy_above_hull_meV_per_atom": 13}, "notes_on_the_results": {"notes": ["The gap with spin–orbit coupling is HSE06's, less the 0.14 eV by which the coupling raises the valence top in r²SCAN+rVV10 in this cell.", "The structure is the supercell's average, in InAs's symmetry, and the atoms lie up to 0.21 Å from its sites. A learned potential took the relaxation's first steps, and DFT finished it."]}, "run_times": {"this_property": ["The learned potential PET-MAD, first guess at the structure, which DFT may not use, 2 runs (2 atoms): 10 to 11 s each on 4 vCPUs.", "r²SCAN+rVV10 single point, 10 runs (2 atoms): from 1 s (6×6×6 k-mesh, light settings) to 12 s (6×6×6 k-mesh, spin-polarised) on 4 vCPUs, summing to 44 s.", "r²SCAN+rVV10 relaxation, 2 runs (2 atoms, 4 steps): 8 s (11×11×11 k-mesh) and 22 s (12×12×12 k-mesh) on 4 vCPUs.", "r²SCAN+rVV10 relaxation (90 atoms, 2×2×2 k-mesh, 4 steps): 20 min on 16 vCPUs (Intel Xeon).", "r²SCAN+rVV10 single point with band energies, 8 runs (2 atoms): from 2 s (7×7×7 k-mesh, bands at 2 k-points) to 5 s (7×7×7 k-mesh, bands at 8 k-points) on 4 vCPUs, summing to 25 s.", "r²SCAN+rVV10 single point with band energies (90 atoms, 1 k-point, bands at 5 k-points): 13 min on 16 vCPUs (AMD EPYC).", "The learned potential PET-MAD, relaxations of the shaken end members, with the choice of their supercell (90 atoms): 35 s on 4 vCPUs (Intel Xeon).", "HSE06 single point with band energies, 4 runs (2 atoms, bands at 2 k-points): from 12 s (45 k-points) to 21 s (7×7×7 k-mesh) on 16 vCPUs, summing to 64 s.", "icet and the learned potential PET-MAD, search for a special quasirandom structure, and its relaxation to start DFT from (90 atoms): 40 s on 4 vCPUs (AMD EPYC).", "r²SCAN+rVV10+SOC single point with band energies, 2 runs (2 atoms, 45 k-points, bands at 2 k-points): 7 to 9 s each on 4 vCPUs (AMD EPYC).", "r²SCAN+rVV10+SOC single point with band energies (90 atoms, 1 k-point, bands at 1 k-point): 37 min on 32 vCPUs (AMD EPYC).", "HSE06 single point with unfolded bands (90 atoms, 1 k-point, bands at 2 k-points): 20 min on 32 vCPUs (AMD EPYC).", "Together these used 40 vCPU-hours.", "Its runs, timed or not, include those on its pure end members."]}}